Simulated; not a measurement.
{"formula": "Ca5Ga2Sb6", "space_group": "Pbam", "property": "point defect", "of": {"defect": "Se on Sb's site", "site": ["Sb", "4h", 0.1553, 0.0922, 0.5]}, "method": {"name": "r²SCAN+rVV10 supercell at one k-point, searched from several starting structures in PBEsol, corrected for its size, and set against HSE06's band edges", "program": "VASP 6.6.1, with our DFT code for the band edges and the permittivity, and pydefect 0.10.1 for the correction"}, "notes": ["The remaining notes are on the crystal's structure and ground state.", "The ground state's band edges weren't searched for again with spin–orbit coupling, so its gap with that may be too wide. The ground state's two gaps alone don't show whether spin–orbit coupling has inverted the bands."], "caution": "Some of these results are doubtful; see the notes after them.", "structure": {"cell": {"a": 12.056, "b": 13.959, "c": 4.439}, "sites": [["Ca", "2a", 0, 0, 0], ["Ca", "4g", 0.0914, 0.2475, 0], ["Ca", "4g", 0.1726, 0.516, 0], ["Ga", "4h", 0.1704, 0.7113, 0.5], ["Sb", "4g", 0.1624, 0.8219, 0], ["Sb", "4h", 0.0242, 0.4002, 0.5], ["Sb", "4h", 0.1553, 0.0922, 0.5]], "relaxed_in": "r²SCAN+rVV10", "starting_structure": "a calculated one from the Materials Project"}, "values": {"host_band_gap_eV": 0.37, "stable_charges": [1, -1], "further_charges_may_be_stable": true, "transition_levels": [{"charges": "+1/-1", "above_valence_band_eV": 0.35, "below_conduction_band_eV": 0.02}], "formation_energy_with_fermi_level_at_valence_band_top_eV": {"+1": 0.94, "-1": 1.64}, "formation_energy_with_fermi_level_in_mid_gap_eV": 1.12, "growth_for_these_energies": {"favours_the_defect": "most", "chemical_potentials_from_elements_at_0_K_eV": {"Se": -2.71, "Sb": -0.34}, "in_equilibrium_with": ["solid GaSb from the Materials Project", "solid CaSe from the Materials Project", "solid CaGaSb from Alexandria"]}}, "ground_state": {"method": "r²SCAN+rVV10", "program": "our DFT code", "energy_above_hull_meV_per_atom": 0, "magnetic_order": "none"}, "notes_on_the_results": {"notes": ["Charges from +1 to −1 were calculated, in a supercell of 78 atoms whose images lie 12.1 Å apart. There, at one mean-value k-point, away from Γ, VASP relaxed 14 defect structures with PBEsol, and then, with r²SCAN+rVV10, the best at each charge that the defect held. A relaxation stops, often at its first step in the second functional, once it is predicted to gain under 4 meV more in the first or 8 meV in the second, and that gain is counted. One that runs out of steps may have up to 50 meV left. The size correction (after Kumagai and Oba) uses a static permittivity of 17 to 21 by axis, from our DFT code's perturbation theory with r²SCAN. That functional gives this crystal a direct gap of only 0.14 eV, so the permittivity is a rough one, from a coarse k-mesh that avoids the points of high symmetry. Of three sites it is on the one that is lowest at a charge of +1, by 0.37 and 0.66 eV in PBEsol. Its other charges were started only there, and on another site its levels may differ.", "Aligned by the mean electrostatic potential, HSE06's valence-band top lies 0.13 eV below r²SCAN+rVV10's, and its conduction-band bottom 0.14 eV above r²SCAN+rVV10's, whose gap is 0.09 eV with the supercell's settings. These values leave out spin–orbit coupling, which narrows the ground state's gap by 0.04 eV. Unless it is said below, a deep level stays put while those edges move, so its depth changes by that edge's shift.", "The level (+1/−1) is where those two charges cross, but the charge 0 may be stable between them, since not every starting structure settled in the search for a distortion that traps its electron. The charge of −1 may not be stable at all, since the state at a charge of 0 may lie lower.", "At a charge of +1, it has 1 Ga at 2.65 Å and 6 Ca at 3.12 to 3.21 Å, where Sb had 1 Ga at 2.68 Å and 6 Ca at 3.18 to 3.22 Å. At a charge of −1, it has 6 Ca at 3.00 to 3.16 Å, where Sb had 1 Ga at 2.68 Å and 6 Ca at 3.18 to 3.22 Å (of which 1 Ga is now 3.97 Å away), and one Ga atom has moved 1.2 Å away from the defect's site.", "Not every starting structure settled in the search for a distortion that traps an electron at a charge of +1, so a lower state at a charge of 0 may have been missed.", "These further numbers aren't settled. A state at a charge of 0 isn't counted, since a carrier might trap itself more deeply. If it is counted, then by r²SCAN+rVV10's own states, at +1, 0 and −1, (+1/0) lies 0.15 eV inside the conduction band. A carrier in a wide orbital is counted from its band edge there, and moves with it from r²SCAN to HSE06. The energy of so spread an electron depends on the cell. At its one k-point, the perfect crystal's lowest empty level lies 0.38 eV above the conduction-band bottom.", "The level (+1/−1) lies so near the conduction-band bottom that the charge −1 may not be stable. Only the nearest neighbours are listed, so longer bonds may be left out.", "The remaining notes are on the crystal's structure and ground state.", "In r²SCAN+rVV10, a gap as narrow as this crystal's is often half the real one, or less."], "on_the_method": {"known_error": "Twenty donors' levels were 0.15 eV from measured ones on average, but the seven deeper than 0.1 eV were 0.4 off and the worst 1.4; formation energies were 0.5 eV off for Schottky and Frenkel pairs, nearly all in halides, and a like calculation of neutral oxygen vacancies was 0.8 eV off."}}, "run_times": {"this_property": ["Our DFT code, r²SCAN single point (26 atoms, 12 k-points): 32 s on 4 vCPUs (AMD EPYC).", "Our DFT code, r²SCAN single point (26 atoms, 81 k-points): 24 s on 16 vCPUs (AMD EPYC).", "Our DFT code, r²SCAN single point with band energies, 4 runs (26 atoms, 40 k-points): from 21 s (bands at 7 k-points) to 43 s (bands at 71 k-points) on 16 vCPUs (AMD EPYC), summing to 1.8 min.", "Our DFT code, HSE06 single point with band energies, 3 runs (26 atoms, 12 k-points): from 6.2 min (bands at 3 k-points) to 8.9 min (bands at 6 k-points) on 32 vCPUs (AMD EPYC), summing to 22 min.", "Our DFT code, r²SCAN single point with band energies (26 atoms, 32 k-points, bands at 4 k-points): 18 s on 16 vCPUs (AMD EPYC).", "Our DFT code, r²SCAN DFPT permittivity and Born charges with their ground state (26 atoms, 12 k-points): 11 min on 16 vCPUs (AMD EPYC).", "Our DFT code, r²SCAN DFPT Γ-point phonons with their ground state (26 atoms, 12 k-points): 43 min on 16 vCPUs (AMD EPYC).", "pydefect, finite-size charge corrections, 13 runs: 2 to 4 s each on 4 vCPUs (AMD EPYC), summing to 37 s.", "Its runs, timed or not, include those on the perfect crystal, and any on an element, but not those behind its hull of competing phases."]}}